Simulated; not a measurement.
{"formula": "Bi2Te3", "space_group": "C2/m", "property": "self-trapping of a carrier as a small polaron", "of": {"carrier": "electron"}, "method": {"name": "r²SCAN+rVV10 supercell at one k-point, searched from several distortions in PBEsol, with the carrier's self-interaction avoided by taking its energy from an orbital of the distorted, neutral cell and its forces from a run with a twentieth of it", "program": "VASP 6.6.1, with our DFT code for the permittivities", "known_error": "In 34 cases in oxides and halides, of which only three were free holes, it agreed with measurement on whether a carrier traps itself."}, "notes": ["A starting distortion around a single atom was calculated for Bi, and for no other element.", "Only a few of the crystal's bonds and sites were distorted, so a trap elsewhere isn't ruled out.", "The values leave out spin–orbit coupling.", "The remaining notes are on the crystal's structure and ground state.", "Without spin–orbit coupling, the gap in r²SCAN+rVV10 of a compound of Pb, Bi or Po can be far wider than the real one, as it is in PbTe and Bi₂Te₃.", "With spin–orbit coupling a gap in r²SCAN+rVV10 is usually too narrow, so it needn't be nearer the real one than the gap without."], "values": {"trapping_energy_eV": 0.0}, "structure": {"cell": {"a": 15.743, "b": 4.322, "c": 10.221, "beta": 94.42}, "sites": [["Bi", "4i", 0.0225, 0, 0.2891], ["Bi", "4i", 0.2319, 0, 0.6937], ["Te", "4i", 0.1737, 0, 0.1364], ["Te", "4i", 0.3641, 0, 0.5049], ["Te", "4i", 0.4288, 0, 0.1387]], "relaxed_in": "r²SCAN+rVV10", "starting_structure": "a calculated one from the Materials Cloud three-dimensional crystals database, as copied in the data set Massive Atomic Diversity"}, "ground_state": {"method": "r²SCAN+rVV10", "program": "our DFT code", "energy_above_hull_meV_per_atom": 66, "magnetic_order": "none"}, "notes_on_the_results": {"notes": ["The supercell has 50 atoms, and its images lie 10.2 Å apart. In that cell, at one mean-value k-point, away from Γ, VASP relaxed four starting distortions with PBEsol, in which none bound the electron, and then the likeliest of them with r²SCAN+rVV10. In r²SCAN+rVV10, at that k-point, the undistorted cell's lowest empty orbital is 59% on Bi and 41% on Te, counting only what lies within spheres about the atoms, which would miss much of it if it is s-like.", "No self-trapped electron was found. From the likeliest starting structure it spread too far to count as localised in both functionals, even when the forces that it exerts on the atoms were artificially increased. So the trapping energy is given as 0. A large polaron, wider than the cell, isn't ruled out.", "The remaining notes are on the crystal's structure and ground state.", "The crystal lies 66 meV per atom above another structure of this formula, a measured one (COD 9012064) in space group R-3m."]}, "run_times": {"this_property": ["Our DFT code, r²SCAN single point, 2 runs (10 atoms): 9 s (36 k-points) and 16 s (120 k-points) on 4 vCPUs (AMD EPYC).", "Our DFT code, r²SCAN single point with band energies, 3 runs (10 atoms, 81 k-points): from 9 s (bands at 47 k-points) to 14 s (bands at 132 k-points) on 16 vCPUs, summing to 35 s.", "Our DFT code, r²SCAN single point with band energies (10 atoms, 81 k-points, bands at 20 k-points): 16 s on 4 vCPUs (AMD EPYC).", "Our DFT code, r²SCAN DFPT permittivity and Born charges with their ground state (10 atoms, 30 k-points): 2.4 min on 16 vCPUs (AMD EPYC).", "Our DFT code, r²SCAN DFPT Γ-point phonons with their ground state (10 atoms, 30 k-points): 7.5 min on 16 vCPUs (AMD EPYC)."]}}